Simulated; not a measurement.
{"formula": "AgPS", "space_group": "Pnma", "property": "self-trapping of a carrier as a small polaron", "of": {"carrier": "electron"}, "method": {"name": "r²SCAN supercell at one k-point, searched from several distortions in PBEsol, with the carrier's self-interaction avoided by taking its energy from an orbital of the distorted, neutral cell and its forces from a run with a twentieth of it, and corrected for the cell's size", "program": "VASP 6.6.1, with our DFT code for the permittivities, and pydefect 0.10.1 for the correction", "known_error": "In 34 cases in oxides and halides, of which only three were free holes, it agreed with measurement on whether a carrier traps itself."}, "notes": ["A starting distortion around a single atom was calculated for P and Ag, and for no other element.", "The remaining notes are on the crystal's structure and ground state.", "r²SCAN puts Cu's and Ag's filled d levels too high, so such a compound's gap is typically 0.6 to 1.1 eV too narrow, and can close."], "values": {"trapping_energy_eV": 0.0}, "structure": {"cell": {"a": 11.992, "b": 3.541, "c": 5.878}, "sites": [["Ag", "4c", 0.1468, 0.25, 0.0913], ["P", "4c", 0.0013, 0.25, 0.3739], ["S", "4c", 0.3428, 0.25, 0.2666]], "relaxed_in": "r²SCAN", "starting_structure": "a calculated one from the Alexandria database"}, "ground_state": {"method": "r²SCAN", "program": "our DFT code", "energy_above_hull_meV_per_atom": 35, "magnetic_order": "none"}, "notes_on_the_results": {"notes": ["The supercell has 72 atoms, and its images lie 11.8 Å apart. In that cell, at one mean-value k-point, away from Γ, VASP relaxed four starting distortions with PBEsol, and then with r²SCAN the lowest that stayed localised and the likeliest that didn't. In r²SCAN, at that k-point, the undistorted cell's lowest empty orbital is 67% on P, 18% on Ag and 15% on S, counting only what lies within spheres about the atoms, which would miss much of it if it is s-like.", "No self-trapped electron was found. Held on and around one P (one with 1 Ag, 2 P and 1 S neighbours), it costs 0.26 eV more than a free electron at the conduction-band bottom, and is on the verge of spreading out. So the trapping energy is given as 0. A large polaron, wider than the cell, isn't ruled out."]}, "run_times": {"this_property": ["Our DFT code, r²SCAN single point (12 atoms, 48 k-points): 8 s on 4 vCPUs (AMD EPYC).", "Our DFT code, r²SCAN DFPT permittivity and Born charges with their ground state (12 atoms, 30 k-points): 1.8 min on 16 vCPUs (AMD EPYC).", "Our DFT code, r²SCAN DFPT Γ-point phonons with their ground state (12 atoms, 30 k-points): 6.3 min on 16 vCPUs (AMD EPYC).", "pydefect, finite-size charge corrections, 3 runs: 3 to 4 s each on 4 vCPUs (AMD EPYC), summing to 11 s."]}}